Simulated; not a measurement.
{"formula": "Ca5Ga2N4", "space_group": "Cmce", "property": "plasma frequency and Fermi velocity", "method": {"name": "r²SCAN", "program": "The DFT code and BoltzTraP2 26.3.1", "known_error": "In our tests on 28 metals, its plasma frequencies missed the measured ones by 13% in the median and were mostly too high, most of all in the magnets Fe and FeSn, at 1.7 and 2.6 times the measured."}, "notes": ["BoltzTraP2 interpolated the bands from 258 irreducible k-points. The sums over the Fermi surface are at 300 K, without spin–orbit coupling. The plasma frequency is Drude's, unscreened. All electrons are taken to have one mean free path λ, which isn't calculated. Correlations that make electrons heavier are left out.", "These are the figures of the magnetic order that is given, and can change much with that order.", "The remaining notes are on the crystal's structure and ground state.", "r²SCAN can give a metal moments that are too large, or that the real one lacks, and can choose the wrong order."], "caution": "Some of these results are doubtful; see the notes after them.", "values": {"plasma_frequency_eV": 2.11, "rms_fermi_velocity_1e5_m_per_s": 3.73, "resistivity_times_mean_free_path_1e-16_ohm_m2": 50.3, "lowest_plasma_frequency_eV": 0.35, "highest_plasma_frequency_eV": 3.56, "resistivity_times_mean_free_path_along_best_axis_1e-16_ohm_m2": 17.6, "resistivity_times_mean_free_path_along_worst_axis_1e-16_ohm_m2": null, "spin_polarisation_of_current_percent": 4}, "structure": {"cell": {"a": 4.845, "b": 11.107, "c": 14.264}, "sites": [["Ca", "4a", 0, 0, 0], ["Ca", "8f", 0, 0.1157, 0.3267], ["Ca", "8f", 0, 0.2283, 0.5802], ["Ga", "8f", 0, 0.0929, 0.808], ["N", "8f", 0, 0.0794, 0.1572], ["N", "8f", 0, 0.1943, 0.9191]], "relaxed_in": "r²SCAN", "starting_structure": "a calculated one from the Materials Project"}, "ground_state": {"method": "r²SCAN", "program": "dft", "energy_above_hull_meV_per_atom": 0, "magnetic_order": "ferromagnetic", "kind_of_order_is_decided_in_this_method": false}, "notes_on_the_results": {"notes": ["The plasma frequency is 3.56 eV along a, 0.71 along c and 0.35 along b, with a root mean square of 2.11.", "The resistivity times λ is 17.6 × 10⁻¹⁶ Ω m² along a, 488 along c and 1200 along b, with a harmonic mean of 50.3. A product of over 999 isn't given as a value, since it is only rough, and the k-mesh's noise can make it far too low.", "The mean plasma frequency is 1.52 eV for the majority spin and 1.46 eV for the minority spin, which add in squares. In these sums the two spins have 0.18 and 0.03 states per eV and atom, with root-mean-square velocities of 2.93 and 6.50 × 10⁵ m/s. With one relaxation time, the current's spin polarisation is 4%, in favour of the majority spin.", "Its free electrons move almost only along one direction. Such a metal often opens a gap by a Peierls distortion, which needs a larger cell or less symmetry than the relaxation allows."]}, "run_times": {"this_property": ["r²SCAN single point with band energies, 5 runs (22 atoms, 240 k-points, spin-polarised): from 36 s (bands at 50 k-points) to 99 s (bands at 320 k-points) on 16 vCPUs (AMD EPYC), summing to 5.8 min.", "BoltzTraP2, band interpolation and Boltzmann transport, 3 runs (22 atoms, 6 bands): from 3 s (50 irreducible k-points) to 3 s (258 irreducible k-points) on 4 vCPUs (AMD EPYC), summing to 9 s.", "Together these used 93 vCPU-minutes."]}}